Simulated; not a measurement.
{"formula": "Ag2CdSiTe2Se2", "space_group": "C2", "property": "Seebeck coefficient against doping and temperature", "of": {"carriers": "holes"}, "method": {"name": "Boltzmann equation at a constant relaxation time, on r²SCAN's bands with spin–orbit coupling and without rVV10", "program": "The DFT code and BoltzTraP2 26.3.1", "known_error": "In our tests on 18 doped crystals with gaps under 1 eV in r²SCAN, it missed 76 measured coefficients by 24 μV/K in the median, and nine in ten by under 100."}, "notes": ["BoltzTraP2 interpolated the bands from 395 k-points that symmetry leaves distinct, and misses further points near the edges by about 2 meV.", "Each mass is that of one parabolic band with as many holes and the same conductivity or Seebeck coefficient. Those are of the holes alone, and count the undoped crystal's own among them.", "The values without an axis are for grains of all orientations side by side. In so low a symmetry the axes are the conductivity's principal ones, which are found anew at each doping and temperature.", "While one sign of carrier conducts, the coefficient depends on how the relaxation time changes with energy, and not on its length. The second set of values has scattering in proportion to the density of states, which in doped crystals missed measurements by more, nearly always falling short, and sometimes had the wrong sign.", "The highest power factor is sought among the dopings of 10¹⁷ to 10²¹ per cm³ that give the coefficient the carriers' own sign, and leave the Fermi level within 0.5 eV of the gap.", "Doping only moves the Fermi level in the static crystal's bands, which is crude at 10²¹ per cm³. Phonon drag and polarons are left out, and whether the crystal can be so doped or so heated isn't calculated.", "The remaining notes are on the crystal's structure and ground state.", "r²SCAN+rVV10 puts Cu's and Ag's filled d levels too high, so such a compound's gap is typically 0.6 to 1.1 eV too narrow, and can close.", "With spin–orbit coupling a gap in r²SCAN+rVV10 is usually too narrow, so it needn't be nearer the real one than the gap without."], "caution": "Some of these results are doubtful; see the notes after them.", "structure": {"cell": {"a": 13.541, "b": 6.044, "c": 6.004, "beta": 114.75}, "sites": [["Ag", "4c", 0.2487, 0, 0.2842], ["Cd", "2a", 0, 0.533, 0], ["Si", "2b", 0, 0.051, 0.5], ["Te", "4c", 0.1277, 0.8039, 0.8387], ["Se", "4c", 0.1102, 0.253, 0.3738]], "relaxed_in": "r²SCAN+rVV10", "starting_structure": "a calculated one from the Open Quantum Materials Database"}, "values": {"net_doping_per_cm3": [1e+18, 1e+19, 1e+20, 1e+21], "seebeck_coefficient_microvolt_per_K": {"300 K": [489, 308, 179, 70], "600 K": [660, 465, 279, 116], "900 K": [213, 516, 330, 147]}, "seebeck_coefficient_with_scattering_by_density_of_states_microvolt_per_K": {"300 K": [340, 155, 49, 35], "600 K": [456, 308, 143, 62], "900 K": [-455, 139, 215, 87]}, "seebeck_coefficient_by_axis_microvolt_per_K": {"best conducting": {"300 K": [464, 282, 186, 71], "600 K": [665, 470, 284, 116], "900 K": [260, 518, 332, 145]}, "second": {"300 K": [488, 308, 170, 69], "600 K": [654, 460, 279, 115], "900 K": [223, 516, 331, 146]}, "third": {"300 K": [547, 357, 182, 68], "600 K": [660, 464, 272, 117], "900 K": [132, 509, 327, 151]}}, "conductivity_over_relaxation_time_1e18_per_ohm_m_s": {"300 K": [0.041, 0.39, 3.3, 28], "600 K": [0.031, 0.31, 2.9, 25], "900 K": [0.048, 0.26, 2.6, 23]}, "conductivity_over_relaxation_time_by_axis_1e18_per_ohm_m_s": {"best conducting": {"300 K": [0.051, 0.47, 3.8, 35], "600 K": [0.037, 0.37, 3.6, 32], "900 K": [0.055, 0.32, 3.1, 28]}, "second": {"300 K": [0.048, 0.45, 3.5, 31], "600 K": [0.033, 0.33, 3.2, 28], "900 K": [0.05, 0.28, 2.7, 24]}, "third": {"300 K": [0.024, 0.24, 2.5, 18], "600 K": [0.022, 0.22, 2.1, 17], "900 K": [0.038, 0.19, 1.8, 15]}}, "undoped_seebeck_coefficient_microvolt_per_K": {"600 K": -447, "900 K": -300}, "undoped_seebeck_coefficient_with_scattering_by_density_of_states_microvolt_per_K": {"600 K": -612, "900 K": -394}, "undoped_seebeck_coefficient_by_axis_microvolt_per_K": {"best conducting": {"600 K": -417, "900 K": -276}, "second": {"600 K": -440, "900 K": -295}, "third": {"600 K": -492, "900 K": -335}}, "undoped_conductivity_over_relaxation_time_1e18_per_ohm_m_s": {"600 K": 0.0031, "900 K": 0.068}, "undoped_conductivity_over_relaxation_time_by_axis_1e18_per_ohm_m_s": {"best conducting": {"600 K": 0.0033, "900 K": 0.073}, "second": {"600 K": 0.0032, "900 K": 0.07}, "third": {"600 K": 0.0027, "900 K": 0.06}}, "undoped_carriers_of_each_sign_per_cm3": {"600 K": 1.4e+16, "900 K": 3.5e+17}, "fermi_level_below_the_valence_band_top_eV": {"300 K": [-0.07, -0.01, 0.07, 0.21], "600 K": [-0.23, -0.11, 0.02, 0.19], "900 K": [-0.42, -0.25, -0.06, 0.16]}, "conductivity_mass_in_electron_masses": {"300 K": [0.69, 0.73, 0.86, 1.0], "600 K": [0.92, 0.92, 0.96, 1.1], "900 K": [1.1, 1.1, 1.1, 1.3]}, "seebeck_mass_in_electron_masses": {"300 K": [0.97, 1.1, 1.7, 2.4], "600 K": [1.8, 1.9, 2.0, 2.2], "900 K": [2.0, 2.0, 2.0, 2.0]}, "highest_power_factor_over_relaxation_time_1e10_W_per_m_K2_s": {"300 K": 16, "600 K": 37, "900 K": 50}, "doping_at_that_power_factor_per_cm3": {"300 K": 5e+20, "600 K": 6e+20, "900 K": 7e+20}, "seebeck_coefficient_at_that_power_factor_microvolt_per_K": {"300 K": 102, "600 K": 150, "900 K": 171}, "gap_of_these_bands_eV": 0.74}, "ground_state": {"method": "r²SCAN+rVV10", "program": "dft", "energy_above_hull_meV_per_atom": 60, "magnetic_order": "none"}, "notes_on_the_results": {"notes": ["The undoped crystal's own electrons and holes change the coefficient by 10 μV/K or more up to 10¹⁹ per cm³ at 900 K, and the second set's often at heavier doping and lower temperature too. Those values hang on the gap, and on giving electrons and holes the same relaxation time. r²SCAN usually makes a gap too narrow. HSE06 gives these bands a gap of 1.18 eV.", "The bands have a gap of 0.74 eV, against a gap of 0.84 eV without spin–orbit coupling.", "Within 0.3 eV of their top, the valence bands have maxima at Γ (one valley), at a point near k = (0.01, 0.46, −0.5) (2 valleys, in one spin–orbit branch, 0.07 eV lower) and at Γ (one valley, 0.14 eV lower). Here k is in the reciprocal axes of the conventional cell. Valleys with a barrier of under 15 meV between them count as one. Where the coupling parts the spins, a valley that is named for a point may lie beside it.", "The undoped values hang on the gap, and the coefficient above all on the assumption that electrons and holes have the same relaxation time. At 600 K they hold only for a perfect crystal, since a real one's defects can outnumber so few carriers. At 300 K the gap is too wide for the sums to give them."]}, "run_times": {"this_property": ["r²SCAN single point, 2 runs (8 atoms): 10 s (48 k-points) and 22 s (200 k-points) on 4 vCPUs.", "r²SCAN single point with band energies, 3 runs (8 atoms, 96 k-points): from 16 s (bands at 17 k-points) to 44 s (bands at 180 k-points) on 4 vCPUs, summing to 96 s.", "r²SCAN+SOC single point with band energies, 4 runs (8 atoms, 96 k-points): from 27 s (bands at 40 k-points) to 64 s (bands at 184 k-points) on 16 vCPUs (AMD EPYC), summing to 3.1 min.", "BoltzTraP2, band interpolation and Boltzmann transport (8 atoms, 10 bands, 395 irreducible k-points): 20 s on 4 vCPUs (Intel Xeon).", "BoltzTraP2, band interpolation and search for valleys (8 atoms, 10 bands, 395 irreducible k-points): 17 s on 4 vCPUs (Intel Xeon).", "Together these used 61 vCPU-minutes."]}}